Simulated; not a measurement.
{"formula": "LaIrGe", "space_group": "P2_13", "property": "optical response and colour of a metal", "method": {"name": "r²SCAN", "program": "dft", "known_error": "In our tests on 21 metals, its reflectance near 633 nm missed the measured one by 4 percentage points in the median, but by 19 to 28 in copper, TiN and AuAl₂, and in an earlier test by 38 in VN."}, "notes": ["The spectrum is that of independent particles, without local fields or spin–orbit coupling. The free electrons' damping isn't calculated, but taken as 0.1 eV. The transitions between bands are smeared by 0.1 eV, and their lifetimes, which would smooth peaks and dips, are left out.", "A reflectance is a flat surface's at normal incidence, and the colour is that of its mirror reflection in daylight. They and ε are means over polarisations. The film is free-standing and has that mean ε, and the sunlight is AM1.5G. The sphere is far smaller than the wavelength, and a value for a range is a mean over photon energy. The dip is the lowest clear local minimum from 390 to 750 nm, and its place is only rough.", "r²SCAN misplaces the f levels of La, so the transitions from or to them are unreliable.", "The lowest plasmon is taken as the first energy at which ε₁ rises through zero with an ε₂ under 2, or under 5 if that zero is sharp. The strongest peak of energy loss can lie far higher. Over 8 eV ε₁ often grazes zero, so the plasmon can be many eV wide, and another zero could have counted. Its energy hasn't been tested against measurement."], "values": {"unscreened_plasma_energy_of_free_electrons_eV": 2.7, "lowest_plasmon_eV": 13.94, "interband_onset_eV": null, "reflectance_percent": {"450 nm": 47, "550 nm": 50, "633 nm": 51, "650 nm": 52}, "permittivity_at_633_nm": {"ε1": 3.9, "ε2": 20}, "dip_in_reflectance": {"wavelength_nm": 410, "reflectance_percent": 44}, "interband_ε2": {"0.5 eV": 21, "0.75 eV": 23, "1 eV": 22, "1.25 eV": 27, "1.5 eV": 28, "2 eV": 20, "3 eV": 13, "5 eV": 7.7}, "colour_CIELAB": {"L*": 76, "a*": 0, "b*": 3, "C*": 3}, "sunlight_absorbed_by_an_opaque_piece_percent": 48, "daylight_through_a_10_nm_film_percent": 24, "absorption_of_a_small_sphere_in_water_um2_per_um3": {"400 to 700 nm": 15, "700 to 1350 nm": 4.2}, "mean_interband_ε2_from_800_to_2500_nm": 24}, "structure": {"cell": {"a": 6.508}, "sites": [["La", "4a", 0.1154, 0.1154, 0.1154], ["Ir", "4a", 0.8139, 0.8139, 0.8139], ["Ge", "4a", 0.4107, 0.4107, 0.4107]], "relaxed_in": "r²SCAN", "starting_structure": "a calculated one from the Alexandria database"}, "ground_state": {"method": "r²SCAN", "program": "dft", "energy_above_hull_meV_per_atom": 0, "magnetic_order": "none"}, "notes_on_the_results": {"notes": ["The mean ε₁ first rises through zero at 0.45 eV, but with an ε₂ of 27 that is too damped to count as a plasmon. The lowest zero that is sharp, or has little loss, is the plasmon at 13.94 eV.", "Up to 8 eV, the mean ε₂ of the transitions between bands has a local peak of 29 at 1.4 eV. It is already over 1 at 0.3 eV, the lowest energy that is looked at, so no onset is given. A clear window, in which it stays under 1 just above the plasmon, is looked for only where the plasmon lies under 5 eV.", "The absorption of a small sphere of it in water has no strong, clear peak between 0.5 and 5 eV, but rises to 59 μm² per μm³ by 5 eV. The sphere's plasmon needs ε₁ near −3.5 and a small ε₂."]}, "run_times": {"this_property": ["r²SCAN single point with independent-particle optics (12 atoms, 250 k-points, 231 bands, k·p interpolation between the k-points): 4.3 min on 4 vCPUs (Intel Xeon)."]}}